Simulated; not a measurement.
{"formula": "Ca5ZnO6", "space_group": "C2/m", "property": "point defect", "of": {"defect": "Al on Zn's site"}, "method": {"name": "r²SCAN supercell at one k-point, searched from several starting structures in PBEsol, corrected for its size, and set against HSE06's band edges", "program": "VASP 6.6.1, with our DFT code for the band edges and the permittivity, and pydefect 0.10.1 for the correction"}, "notes": ["Charges from +1 to −1 were calculated, in a supercell of 72 atoms whose images lie 10.0 Å apart. There, at one mean-value k-point, away from Γ, VASP relaxed nine defect structures with PBEsol, and then, with r²SCAN, the best at each charge that the defect held. A relaxation stops, often at its first step in the second functional, once it is predicted to gain under 4 meV more in the first or 8 meV in the second, and that gain is counted. One that runs out of steps may have up to 50 meV left. The size correction (after Kumagai and Oba) uses a static permittivity of 27 to 72 by axis.", "The remaining notes are on the crystal's structure and ground state.", "The gap in r²SCAN is typically 20 to 30% too narrow, by our tests."], "caution": "Some of these results are doubtful; see the notes after them.", "structure": {"cell": {"a": 5.769, "b": 10.009, "c": 5.758, "beta": 109.37}, "sites": [["Ca", "2a", 0, 0, 0], ["Ca", "4g", 0, 0.3361, 0], ["Ca", "4h", 0, 0.1672, 0.5], ["Zn", "2d", 0, 0.5, 0.5], ["O", "4i", 0.2589, 0, 0.7417], ["O", "8j", 0.2444, 0.3381, 0.7465]], "relaxed_in": "r²SCAN", "starting_structure": "a calculated one from the Alexandria database"}, "values": {"host_band_gap_eV": 5.14, "stable_charges": null, "transition_levels": [{"charges": "+1/0", "above_valence_band_eV": null, "below_conduction_band_eV": null}, {"charges": "0/-1", "above_valence_band_eV": null, "below_conduction_band_eV": null}], "formation_energy_with_fermi_level_at_valence_band_top_eV": {"+1": -2.13, "0": null, "-1": 7.57}, "formation_energy_with_fermi_level_in_mid_gap_eV": 0.44, "growth_for_these_energies": {"favours_the_defect": "most", "chemical_potentials_from_elements_at_0_K_eV": {"Al": -3.59, "Zn": 0.0}, "in_equilibrium_with": ["the phases into which the crystal would decompose, in its place", "elemental Zn", "solid ZnO from the Materials Project", "solid ZnAl₂O₄ from the Materials Project"]}, "unpaired_electrons": {"+1": 0, "0": 1, "-1": 0}}, "ground_state": {"method": "r²SCAN", "program": "our DFT code", "energy_above_hull_meV_per_atom": 58, "magnetic_order": "none"}, "notes_on_the_results": {"notes": ["Aligned by the mean electrostatic potential, HSE06's valence-band top lies 0.73 eV below r²SCAN's, and its conduction-band bottom 0.24 eV above r²SCAN's, whose gap is 4.17 eV with the supercell's settings. Unless it is said below, a deep level stays put while those edges move, so its depth changes by that edge's shift.", "The charges' crossing (+1/−1) lies 4.85 eV above the valence-band top.", "At a charge of +1, it has 6 O at 2.05 to 2.07 Å, where Zn had 6 O at 2.27 to 2.30 Å. At a charge of −1, it has 6 O at 1.98 to 2.15 Å, where Zn had 6 O at 2.27 to 2.30 Å. At a charge of 0 the defect has the localised electron. 44% of its orbital is on one Zn, with 47% in all on six O nearby. The Zn's 6 bonds to O, of 2.24 to 2.34 Å, lengthen by between 0.11 and 0.28 Å.", "These energies put the crystal 58 meV per atom above its competing phases of other formulas, so it is taken as level with them, which narrows the chemical potentials' range or fixes them.", "The following capture's numbers are only for information, and aren't settled, since the energy of one of its two charges isn't. At a charge of 0 the defect can capture a hole from the valence-band top, which frees 4.58 eV. The atoms then move, by 2.5 amu^½ Å in mass-weighted distance, and give 1.55 eV to phonons, so the emission peaks at 3.03 eV. Of that relaxation, 0.45 eV is the correction for the cell's size, mostly for the ions' polarisation beyond it. The motion and its forces are only those within the cell. By the forces that set off that motion, the phonons' mean energy is 50 meV, and so the Huang–Rhys factor is 31. That makes the band 0.65 eV wide at half its height in the cold, and 0.76 eV at 300 K. The two states' parabolas cross 1.5 eV up, which is the classical barrier to capture without light. Any error in HSE06's gap passes into these energies.", "At a charge of 0 the electron is loosely trapped. In our tests such ones came out up to 1.1 eV deeper than in HSE06, so that charge's energy and levels aren't settled.", "These numbers aren't settled, and are only for information. The charges that came out stable are +1, 0 and −1. With the Fermi level at the valence-band top, the formation energy came out at 2.45 eV at a charge of 0. A localised carrier's energy is from an orbital of the distorted cell without it, and moves with its band edge from r²SCAN to HSE06. Counted from the valence-band top, the runs put the level (+1/0) at 4.58 eV and the level (0/−1) at 5.12 eV.", "O₂ is taken as no richer than at 1000 K and 1 bar, and all else is at 0 K. With the Fermi level less than 2.13 eV above the valence-band top its energy is below zero, so it would form until it had pushed the Fermi level back. No growth is in equilibrium with so unstable a crystal. Its own atoms' chemical potentials are on average 0.06 eV higher than those that are used, and one element's may be many times that, which would shift the formation energies, but not the levels.", "Only the nearest neighbours are listed, so longer bonds may be left out. HSE06 often makes so wide a gap too narrow, by a few tenths of an eV or, in the widest, by over 2 eV, so levels may lie further from one edge or both than is given, and one just inside the true gap may be missed. The edges' error also passes into the formation energies of charged states, and of those with a shallow or localised carrier."], "on_the_method": {"known_error": "Twenty donors' levels were 0.15 eV from measured ones on average, but the seven deeper than 0.1 eV were 0.4 off and the worst 1.4; formation energies were 0.5 eV off for Schottky and Frenkel pairs, nearly all in halides, and a like calculation of neutral oxygen vacancies was 0.8 eV off."}}, "run_times": {"this_property": ["Our DFT code, r²SCAN single point (12 atoms, 4×4×4 k-mesh): 4 s on 4 vCPUs (AMD EPYC 9R45).", "Our DFT code, HSE06 single point with band energies (12 atoms, 36 k-points, bands at 4 k-points): 48 s on 16 vCPUs (AMD EPYC).", "Our DFT code, r²SCAN single point with band energies (12 atoms, 5×5×5 k-mesh, bands at 4 k-points): 12 s on 4 vCPUs (AMD EPYC).", "Our DFT code, r²SCAN DFPT Γ-point phonons, permittivity and Born charges with their ground state (12 atoms, 4×4×4 k-mesh, further k-points of its own for the field's response): 31 s on 16 vCPUs (AMD EPYC).", "pydefect, finite-size charge corrections, 12 runs: 2 to 4 s each on 4 vCPUs (Intel Xeon), summing to 30 s.", "Its runs, timed or not, include those on the perfect crystal, and any on an element, but not those behind its hull of competing phases."]}}